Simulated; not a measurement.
{"formula": "FeNi6Pt5", "space_group": "Immm", "property": "magnetic ground state among collinear orders", "method": {"name": "r²SCAN", "program": "dft", "known_error": "On metals of V to Ni other than oxides and halides in our tests, it told rightly whether a magnet has a net moment or is an antiferromagnet in 82 of 96, made strong magnets' net moments 14% too large on average, and gave moments to 13 of 22 that have no magnetic order. Its competing phases and elements may have used any of our builds. Put on one zero, their energies agreed within 0.13 meV per atom in nine of ten, but about one magnetic run in fifty ended in another state."}, "notes": ["The moments are spins alone, and a site's is that within a sphere whose radius is about 0.4 of its atom's shortest bond.", "A label such as Ni1 counts that element's sites, in the structure's order.", "The values with spin–orbit coupling rest on a further run, with no atom moved and the spins started along c. All the others leave it out.", "Moments that are too large can reverse the polarisation's sign, as they do in iron.", "r²SCAN puts the magnetic metals Cr, Fe and Co too low in energy beside many of their compounds, so one that has been made can seem unstable, most of all where that element is among its competing phases.", "In our tests r²SCAN made most magnetic metals' net moments too large, a few by over half. A weak moment can be several times too large, and even a large one may not be real."], "caution": "Some of these results are doubtful; see the notes after them.", "values": {"magnetic_order": "ferromagnetic", "kind_of_order_is_decided_in_this_method": true, "net_moment_μB_per_formula_unit": 10.09, "magnetisation_T": 0.76, "site_moments_μB": {"Fe": 3.31, "Ni1": 0.95, "Ni2": 0.93, "Pt1": 0.34, "Pt2": 0.33, "Pt3": 0.36}, "spin_polarisation_at_fermi_level_percent": -64, "with_spin_orbit": {"sizes_of_spin_moments_μB": {"Fe": 3.31, "Ni": 0.92, "Pt": 0.34}, "net_spin_moment_μB_per_formula_unit": 9.97}, "without_it_on_the_same_k_points": {"sizes_of_spin_moments_μB": {"Fe": 3.32, "Ni": 0.94, "Pt": 0.35}, "net_spin_moment_μB_per_formula_unit": 10.19}, "list_of_orders": [{"order": "parallel spins", "energy_meV_per_magnetic_atom": 0}, {"order": "spins opposed in none of the Fe–Fe pairs at 3.77 Å, half at 6.97 Å and all at 7.25 Å", "energy_meV_per_magnetic_atom": 38}, {"order": "spins opposed in none of the Fe–Fe pairs at 3.77 Å, 3/4 at 6.97 Å and half at 7.25 Å", "energy_meV_per_magnetic_atom": 40}, {"order": "spins opposed in none of the Fe–Fe pairs at 3.77 Å, all at 6.97 Å and none at 7.25 Å", "energy_meV_per_magnetic_atom": 47}, {"order": "spins opposed in all of the Fe–Fe pairs at 3.77 Å, half at 6.97 Å and all at 7.25 Å", "energy_meV_per_magnetic_atom": 90}]}, "structure": {"cell": {"a": 3.762, "b": 7.244, "c": 11.317}, "sites": [["Fe", "2a", 0, 0, 0], ["Ni", "4h", 0, 0.2532, 0.5], ["Ni", "8l", 0, 0.2479, 0.1651], ["Pt", "2d", 0.5, 0, 0.5], ["Pt", "4i", 0, 0, 0.3329], ["Pt", "4j", 0.5, 0, 0.1594]], "relaxed_in": "r²SCAN", "starting_structure": "a calculated one from the Alexandria database"}, "ground_state": {"method": "r²SCAN", "program": "dft", "energy_above_hull_meV_per_atom": 29}, "notes_on_the_results": {"notes": ["By their coarse meshes of k-points, the list's energies can be several meV off.", "The polarisation is averaged over about 0.1 eV, and is negative since it favours the minority spin.", "This is the lowest state found from eight collinear starts. The list's distances and energies, per Fe or Ni atom, are from rougher runs with fewer k-points, on the structure relaxed from parallel spins. With the two compared states relaxed and with the full k-points, the best other state lies 38 meV per Fe or Ni atom higher. The list leaves out further states, from +91 up."]}}